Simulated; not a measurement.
{"fragment": "PF2O", "formula": "POF2", "face": "Ru(0001)", "about": "Part of a network of reactions for the thermal atomic layer deposition of Ru on itself. The slab was cut from the crystal at rev-vdW-DF2's lattice (a = 2.711, c = 4.276 Å), and is 6.4 Å thick, with its lowest 50% of atoms held. In rev-vdW-DF2's tests of this slab with Cl, CO and an adatom, a finer k-mesh than the energies' moved an energy of adsorption by up to 0.01 eV (0.5%), a wider cell (where the site was the same) by 0.01 eV (0.6%), and more held layers by 0.07 eV (3.3%), where the percentages are of those energies' mean size.", "method": "Plane-wave PAW DFT. rev-vdW-DF2 made the structures and vibrations, from starts that learned potentials proposed, and r²SCAN+rVV10, optB88-vdW and RPBE are single points on those structures. optB88-vdW is close kin to rev-vdW-DF2, so their agreement shows little, and RPBE has no dispersion, so it binds large fragments too weakly. A star marks what is adsorbed. Each fragment is alone in its cell on a clean face, where a film that grows is crowded and rough. Energies are electronic, with no zero-point energy unless they say so. The slab is Ru64, with its lowest 32 atoms held, in a cell of 1.02 nm² by 22.5 Å, with a dipole correction. Its k-mesh is 2×2 shifted for structures and 3×3 shifted for energies, which are extrapolated from a Gaussian smearing of 0.2 eV. Each energy had a search for lower electronic states. rev-vdW-DF2's also tested for a magnet, and the other methods have spin only where it found one. Free molecules and solids were relaxed in rev-vdW-DF2 too, in cells and meshes of their own, and each method has one cutoff for them and the slab. Atoms count as bonded within 1.22 times the sum of their covalent radii plus 0.1 Å, and hollows of different stacking aren't told apart. Wavenumbers are with the slab held still, so by the reduced mass the stretch of a bond to one of its atoms is too low, by up to about half where that atom is much the lighter.", "search": "The learned potential PET-MAD relaxed 112 starts, which were made by docking it at random sites. It then tried 64 changes to the lowest. Another learned potential relaxed 144 more starts. DFT relaxed 2 of the proposed structures.", "known_errors": ["Against 9 binding energies of H, O and small molecules on Ru, Rh and Ir, derived from measurements, the mean absolute error was 0.33 eV (29% of the mean size) in rev-vdW-DF2, 0.49 (43%) in r²SCAN+rVV10, 0.33 (29%) in optB88-vdW and 0.29 (25%) in RPBE. In rev-vdW-DF2, all of them were too strong. RPBE's error is mostly that of NH₃ and two alkanes, which it binds too weakly or not at all. In rev-vdW-DF2, 7 differences between them of over 0.2 eV (0.61 on average) were 25% off, and 100% had the right sign. So rev-vdW-DF2 missed our pass mark (0.2 eV and 25%, with differences under 50% off and 85% right in sign). Trends between faces are barely tested. No measured case had a halogen, a precursor or a large ligand, or was on Mo or a compound.", "A random 75 early fragments were searched again, about three times as hard and from another seed. In rev-vdW-DF2 that found a state over 0.1 eV lower (3% of a mean formation energy) in 6 of them, by at most 0.8 eV. The larger ones among them had had about 50 to 65 starts on PET-MAD, where later ones have 112."], "first_starts_that_became_something_else_on_PET-MAD": {"PFO* + F*": 9, "PF2* + O*": 1}, "formation_energy_eV": {"reaction": "H2O(g) + PH3(g) + 2 HF(g) → PF2O* + 3.5 H2(g)", "rev-vdW-DF2": -3.19, "r²SCAN+rVV10": -3.61, "optB88-vdW": -3.3, "RPBE": -1.99, "range": "1.62 eV, 54% of their mean size (0.42 eV without RPBE)", "signs": "agree"}, "in_rev-vdW-DF2": {"bonded": "O to 2 Ru; P to 3 Ru", "bonds_to_the_slab_Å": {"O1–Ru(s)": [2.28, 2.28], "P2–Ru(s)": [2.25, 2.89, 2.89]}, "own_bonds_Å": {"O1–P2": 1.58, "P2–F3": 1.59, "P2–F4": 1.59}, "bader_charge_e": -0.5, "bader_charges_e": {"O1": -1.3, "P2": 2.4, "F3": -0.8, "F4": -0.8}, "work_function_eV": {"clean": 5.3, "with_it": 5.55}, "d_band_centre_of_the_bonded_atoms_when_clean_eV": -1.46, "largest_move_of_a_slab_atom_Å": 0.07, "wavenumbers_cm-1": "51 93 99 167 186 267 346 375 510 784 794 881", "poses_and_their_eV_above_it_on_the_structures_mesh": [["O to 2 Ru; P to 3 Ru", 0.0], ["O to 1 Ru; P to 2 Ru", 0.03]], "structure_Å": "O1 0.00 0.00 1.88; P2 0.00 1.57 2.10; F3 -1.18 1.81 3.13; F4 1.18 1.81 3.13; Ru(s) -1.33 0.06 0.02; Ru(s) 1.34 0.06 0.02; Ru(s) 0.01 2.48 0.04"}, "run_times": ["a search for a fragment's poses with the learned potential PET-MAD (68 atoms): 348 s on 16 vCPUs (AMD EPYC).", "relaxations with a learned potential, and not DFT (68 atoms): 6 s on one shared H100.", "rev-vdW-DF2 relaxation of a slab, 3 runs (64 to 68 atoms): 29 to 91 s each on 16 vCPUs (AMD EPYC).", "rev-vdW-DF2 single point on a slab, with a search for lower electronic states, 4 runs (64 to 68 atoms): 16 to 339 s each on 16 vCPUs (AMD EPYC).", "r²SCAN+rVV10 single point on a slab, with a search for lower electronic states, 2 runs (64 to 68 atoms): 130 to 185 s each on 16 vCPUs (AMD EPYC).", "optB88-vdW single point on a slab, with a search for lower electronic states, 2 runs (64 to 68 atoms): 32 to 56 s each on 16 vCPUs (AMD EPYC).", "RPBE single point on a slab, with a search for lower electronic states, 2 runs (64 to 68 atoms): 24 to 63 s each on 16 vCPUs (AMD EPYC).", "rev-vdW-DF2 force constants of an adsorbate by finite differences in the DFT code (68 atoms): 441 s on 16 vCPUs (AMD EPYC)."]}